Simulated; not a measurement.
{"material": "amorphous SiO₂/largely crystalline HfO₂ with an oxide layer of 75% Rb and 25% Ga", "family": "dipole layers between amorphous silica and largely crystalline hafnia", "design": {"dopant": "Ga", "codopant": "Rb", "share": 75}, "added_cations_1e14_per_cm2": {"Ga": 1.81, "Rb": 5.44}, "method": "Learned potentials made this structure. NEP89 quenched the two films, and PET-MAD relaxed them, and then, with every mass set to 25 u, melted the middle of the stack at 5000 K, held it at 3200 K for 4.5 ps, cooled it to 1400 K in 9 ps and then to 100 K, and relaxed it. r²SCAN at 500 eV (PAW, Γ point, dipole correction) then relaxed it for up to 12 steps, towards 0.12 eV/Å. Atoms tagged 0 stayed where the potentials put them, and those tagged 2 moved as one body. The undoped stacks' and crystalline oxides' values were calculated beforehand in the DFT code, with the same PAW files. A threshold shift is the vacuum step of a blank, which is the same stack with a layer of HfO₂, less this stack's.", "check_against_measurements": "This method missed its check: for six elements, differences between mean shifts were 0.32 V off, where 0.25 was allowed and predicting no change gives 0.44. That supports a large change's direction, and not its size. The other quantities are unchecked. No measured shift was compared for Ga. No measured shift was compared for Rb.", "limits": "There is no silicon channel, gate metal or fixed charge, and the layer was put at the interface by hand. The potentials have no explicit long-range electrostatics. PET-MAD's energies favour large dipoles more than r²SCAN's do, so it probably exaggerates differences between layers. The slab's free faces can set its gap. The melt's height is fixed by an assumed volume for each oxide, which the added thickness mostly repeats.", "note": "This is one small glass. Its step scatters from glass to glass by 0.6 to 1.2 V, depending on the layer, so only the mean of many is a prediction. A state's shares are as the DFT code divides it among the atoms, and another division would give other shares.", "zero_of_the_shifts": "The blank only adds HfO₂ to HfO₂, which should shift nothing, yet its vacuum step lies 0.26 ± 0.05 V from that of the stack with no layer, for an unknown cause. So the zero of these shifts is unsure by about that much, and those from the blank were mostly more negative than the measured ones.", "threshold_shift_of_all_cells_V": {"mean": -1.394, "standard_error": 0.114, "cells": 125, "mean_from_the_stack_with_no_layer": -1.127}, "r2SCAN": {"vacuum_step_hafnia_less_silica_eV": 0.225, "slab_gap_eV": 2.852, "highest_filled_state_shares": {"O": 0.92, "Si": 0.0, "Hf": 0.01, "Rb": 0.05, "Ga": 0.03}, "lowest_empty_state_shares": {"O": 0.51, "Si": 0.08, "Hf": 0.05, "Rb": 0.3, "Ga": 0.06}, "threshold_shift_V": -1.852, "largest_force_left_eV_per_angstrom": 0.104, "dopants": {"Ga": {"effective_coordination_number": 4.56, "oxygen_bond_angstrom": 1.935, "share_of_its_oxygens_on_Si": 0.0, "share_of_its_oxygens_on_Hf": 0.88}, "Rb": {"effective_coordination_number": 4.47, "oxygen_bond_angstrom": 2.839, "share_of_its_oxygens_on_Si": 0.52, "share_of_its_oxygens_on_Hf": 0.43}}, "Si_O_Si_bridges": 48, "oxygens_on_one_Si": 1, "O_O_bonds": 0}, "structure_from_the_learned_potentials": {"cell_angstrom": [10.5, 10.5, 29.0], "elements": "O O O Si O Si Si Si O O O O O O Si O Si Si O O O O O O Si O Si O O Si Si Si O Si O O O Si Si O O O O O O O O Si O O O Si O Si O O O O O O Si O Si O Si O Si O Si O Si O O O O O O O Hf O O O O O O Hf Hf Hf O Hf O Hf O O Hf O O O O O O O O O O Hf O O Hf O O O O Hf O Hf Hf O O O O Hf O Hf O O Hf O O O Hf Hf O O Hf Hf Hf Hf O Hf Hf O O Hf Rb O O Rb Ga Rb Ga O Rb Rb O O O Rb", "tags": "10100011111111100111100011000101010111110011101110101110000000100111000011211211212212221111122212121121122211221111222221211221111121222221222111111111111111", "positions_angstrom": [[5.798, 7.658, 11.353], [4.009, 0.845, 5.655], [1.342, 1.837, 12.215], [4.506, 9.771, 5.77], [3.148, 3.468, 6.122], [2.521, 4.906, 6.718], [3.404, 4.913, 9.643], [9.144, 2.958, 9.153], [5.357, 10.201, 12.203], [9.993, 5.816, 10.822], [9.375, 2.62, 12.467], [9.104, 8.6, 9.993], [2.043, 5.533, 10.191], [8.502, 7.343, 12.231], [5.443, 1.328, 11.979], [4.399, 2.02, 8.015], [7.486, 9.611, 5.961], [4.044, 1.964, 9.597], [3.948, 1.679, 12.654], [3.023, 0.869, 10.301], [0.153, 8.931, 12.101], [7.993, 0.663, 5.82], [10.472, 0.589, 6.204], [8.596, 8.468, 5.547], [4.953, 9.041, 11.095], [7.413, 6.033, 10.106], [9.773, 7.464, 6.103], [3.448, 8.718, 5.058], [9.188, 4.302, 8.232], [2.646, 0.923, 11.9], [3.411, 1.947, 6.717], [8.459, 6.004, 11.339], [0.634, 7.739, 5.213], [0.297, 2.941, 11.698], [2.069, 1.305, 7.375], [2.272, 9.97, 12.492], [3.433, 8.503, 11.066], [9.073, 8.849, 11.639], [1.026, 5.752, 11.394], [7.946, 2.964, 10.257], [2.666, 6.396, 6.01], [0.243, 10.16, 8.6], [8.26, 10.039, 12.215], [3.34, 3.352, 10.019], [0.921, 4.352, 12.269], [9.349, 5.873, 6.03], [5.556, 9.718, 9.734], [1.728, 8.546, 11.519], [1.22, 8.213, 9.946], [8.902, 1.745, 8.098], [5.42, 1.803, 10.436], [9.834, 4.478, 6.743], [4.784, 5.483, 10.278], [7.92, 3.098, 11.87], [0.007, 2.88, 10.095], [1.863, 9.152, 6.899], [10.144, 7.732, 7.679], [6.03, 9.548, 5.188], [9.42, 3.087, 5.938], [0.948, 4.583, 6.892], [9.185, 1.55, 6.498], [3.348, 5.159, 8.076], [5.916, 6.63, 10.083], [7.209, 9.273, 7.524], [2.166, 7.961, 5.784], [6.673, 2.268, 12.586], [10.42, 8.622, 9.045], [7.902, 4.705, 12.23], [1.078, 0.036, 7.26], [4.611, 9.432, 7.367], [5.838, 8.989, 8.322], [5.655, 7.423, 8.71], [3.071, 0.762, 20.068], [7.539, 5.431, 15.356], [1.666, 4.327, 23.889], [8.59, 2.737, 18.248], [0.631, 6.018, 18.277], [4.104, 0.818, 23.939], [9.643, 0.919, 18.427], [8.394, 4.325, 20.201], [1.701, 2.58, 21.933], [5.826, 4.352, 20.242], [1.664, 0.826, 23.886], [6.917, 7.821, 23.89], [0.523, 0.816, 20.142], [5.542, 4.321, 22.416], [0.294, 4.323, 22.414], [8.21, 6.07, 23.514], [0.584, 4.269, 20.297], [7.167, 2.654, 19.826], [8.717, 7.919, 16.664], [2.071, 6.115, 19.72], [6.04, 6.008, 18.157], [4.107, 4.32, 23.94], [5.542, 0.819, 22.417], [9.355, 0.822, 23.942], [3.115, 7.894, 19.926], [1.703, 9.571, 21.932], [3.628, 9.606, 18.065], [9.358, 4.322, 23.939], [3.501, 6.237, 18.138], [0.58, 7.825, 20.246], [9.673, 2.574, 22.124], [8.772, 9.543, 18.594], [8.616, 5.907, 18.23], [8.208, 9.569, 23.515], [9.678, 9.575, 22.126], [4.425, 2.569, 22.126], [7.283, 9.61, 19.932], [3.328, 2.367, 18.138], [6.952, 6.072, 21.93], [9.676, 6.072, 22.12], [3.032, 4.305, 19.723], [4.546, 4.295, 18.179], [5.809, 7.877, 20.149], [9.834, 4.314, 18.75], [8.207, 2.571, 23.517], [4.427, 9.568, 22.124], [6.953, 9.566, 21.933], [6.917, 4.324, 23.886], [1.666, 7.82, 23.883], [4.581, 0.851, 18.717], [1.703, 6.068, 21.927], [9.81, 7.755, 18.564], [0.577, 2.629, 18.172], [4.427, 6.069, 22.123], [0.291, 0.825, 22.416], [5.795, 0.83, 20.349], [4.454, 4.196, 16.296], [5.84, 2.529, 18.309], [1.919, 9.55, 19.702], [1.949, 2.522, 19.721], [9.358, 7.82, 23.936], [8.312, 0.939, 20.003], [0.294, 7.821, 22.411], [5.545, 7.819, 22.416], [2.958, 6.069, 23.512], [2.957, 2.571, 23.515], [4.107, 7.819, 23.94], [7.218, 5.986, 19.844], [2.958, 9.568, 23.514], [6.95, 2.57, 21.934], [6.914, 0.82, 23.886], [4.681, 7.835, 18.448], [7.096, 2.814, 15.839], [6.072, 8.116, 16.582], [0.68, 9.445, 18.135], [5.369, 5.345, 13.855], [7.603, 9.442, 16.927], [2.169, 3.075, 15.732], [7.27, 6.567, 16.666], [8.579, 0.487, 16.566], [9.958, 0.233, 14.154], [4.013, 9.211, 14.941], [8.334, 7.708, 20.034], [6.218, 9.984, 18.242], [1.636, 6.978, 12.274], [9.884, 6.493, 14.583]]}, "structure_after_r2SCAN": {"cell_angstrom": [10.5, 10.5, 29.0], "elements": "O O O Si O Si Si Si O O O O O O Si O Si Si O O O O O O Si O Si O O Si Si Si O Si O O O Si Si O O O O O O O O Si O O O Si O Si O O O O O O Si O Si O Si O Si O Si O Si O O O O O O O Hf O O O O O O Hf Hf Hf O Hf O Hf O O Hf O O O O O O O O O O Hf O O Hf O O O O Hf O Hf Hf O O O O Hf O Hf O O Hf O O O Hf Hf O O Hf Hf Hf Hf O Hf Hf O O Hf Rb O O Rb Ga Rb Ga O Rb Rb O O O Rb", "tags": "10100011111111100111100011000101010111110011101110101110000000100111000011211211212212221111122212121121122211221111222221211221111121222221222111111111111111", "positions_angstrom": [[5.803, 7.689, 11.321], [4.009, 0.845, 5.655], [1.332, 1.846, 12.182], [4.506, 9.771, 5.77], [3.148, 3.468, 6.122], [2.521, 4.906, 6.718], [3.374, 4.93, 9.648], [9.134, 2.961, 9.154], [5.358, 10.208, 12.177], [9.96, 5.816, 10.858], [9.368, 2.65, 12.441], [9.087, 8.613, 9.974], [1.998, 5.539, 10.166], [8.455, 7.381, 12.21], [5.441, 1.333, 11.962], [4.399, 2.02, 8.015], [7.486, 9.611, 5.961], [4.033, 1.983, 9.592], [3.928, 1.66, 12.621], [3.005, 0.88, 10.261], [0.123, 8.907, 12.087], [7.993, 0.663, 5.82], [10.472, 0.589, 6.204], [8.596, 8.468, 5.547], [4.938, 9.053, 11.076], [7.389, 6.015, 10.127], [9.773, 7.464, 6.103], [3.448, 8.718, 5.058], [9.188, 4.302, 8.232], [2.622, 0.931, 11.854], [3.411, 1.947, 6.717], [8.425, 6.012, 11.378], [0.634, 7.739, 5.213], [0.287, 2.954, 11.68], [2.069, 1.305, 7.375], [2.227, 9.982, 12.433], [3.425, 8.502, 11.064], [9.041, 8.867, 11.62], [1.002, 5.758, 11.392], [7.933, 2.989, 10.248], [2.666, 6.396, 6.01], [0.243, 10.16, 8.6], [8.247, 10.082, 12.166], [3.322, 3.366, 10.014], [0.938, 4.351, 12.253], [9.349, 5.873, 6.03], [5.54, 9.736, 9.716], [1.706, 8.545, 11.509], [1.211, 8.221, 9.933], [8.902, 1.745, 8.098], [5.406, 1.821, 10.425], [9.834, 4.478, 6.743], [4.747, 5.512, 10.28], [7.904, 3.113, 11.865], [0.002, 2.885, 10.077], [1.863, 9.152, 6.899], [10.144, 7.732, 7.679], [6.03, 9.548, 5.188], [9.42, 3.087, 5.938], [0.948, 4.583, 6.892], [9.185, 1.55, 6.498], [3.348, 5.159, 8.076], [5.904, 6.63, 10.084], [7.209, 9.273, 7.524], [2.166, 7.961, 5.784], [6.668, 2.262, 12.564], [10.407, 8.627, 9.045], [7.863, 4.71, 12.254], [1.078, 0.036, 7.26], [4.611, 9.432, 7.367], [5.838, 8.989, 8.322], [5.655, 7.423, 8.71], [3.088, 1.594, 19.735], [7.611, 6.181, 15.152], [1.672, 5.177, 23.543], [8.555, 3.615, 17.893], [0.624, 6.851, 17.911], [4.111, 1.668, 23.593], [9.616, 1.827, 18.086], [8.398, 5.185, 19.859], [1.707, 3.43, 21.587], [5.826, 5.201, 19.902], [1.671, 1.677, 23.54], [6.923, 8.671, 23.544], [0.54, 1.643, 19.75], [5.548, 5.171, 22.07], [0.3, 5.174, 22.068], [8.216, 6.92, 23.168], [0.589, 5.126, 19.942], [7.153, 3.518, 19.485], [8.781, 8.798, 16.296], [2.054, 6.937, 19.377], [6.011, 6.827, 17.838], [4.113, 5.17, 23.594], [5.548, 1.669, 22.071], [9.361, 1.673, 23.596], [3.133, 8.706, 19.602], [1.709, 10.422, 21.586], [3.68, 10.422, 17.743], [9.364, 5.172, 23.593], [3.468, 7.064, 17.788], [0.594, 8.659, 19.904], [9.68, 3.425, 21.778], [8.834, 10.414, 18.288], [8.603, 6.782, 17.888], [8.215, 10.42, 23.169], [9.685, 10.425, 21.78], [4.432, 3.42, 21.78], [7.313, 10.477, 19.592], [3.307, 3.172, 17.792], [6.958, 6.922, 21.584], [9.683, 6.922, 21.774], [3.029, 5.131, 19.373], [4.517, 5.116, 17.839], [5.829, 8.733, 19.807], [9.82, 5.173, 18.413], [8.214, 3.422, 23.171], [4.433, 10.419, 21.778], [6.959, 10.416, 21.587], [6.923, 5.174, 23.54], [1.673, 8.67, 23.537], [4.593, 1.686, 18.386], [1.709, 6.918, 21.581], [9.838, 8.617, 18.238], [0.56, 3.491, 17.821], [4.433, 6.92, 21.778], [0.297, 1.675, 22.07], [5.811, 1.679, 20.002], [4.373, 5.003, 15.959], [5.822, 3.385, 17.967], [1.945, 10.373, 19.36], [1.944, 3.344, 19.375], [9.365, 8.67, 23.59], [8.322, 1.82, 19.667], [0.3, 8.671, 22.065], [5.551, 8.669, 22.071], [2.964, 6.919, 23.166], [2.963, 3.421, 23.169], [4.113, 8.669, 23.594], [7.215, 6.842, 19.516], [2.964, 10.418, 23.168], [6.957, 3.42, 21.588], [6.92, 1.67, 23.54], [4.678, 8.621, 18.149], [7.076, 3.579, 15.496], [6.129, 8.932, 16.313], [0.766, 10.172, 17.76], [5.366, 6.269, 13.8], [7.635, 10.287, 16.612], [2.158, 3.71, 15.381], [7.338, 7.408, 16.377], [8.634, 1.329, 16.254], [9.991, 0.302, 14.132], [3.956, 9.904, 14.876], [8.342, 8.563, 19.688], [6.292, 10.907, 17.877], [1.632, 6.983, 12.258], [10.081, 6.975, 14.609]]}, "run_times": ["melt and quench of 2 cells with the learned potential PET-MAD, 64 runs (158 atoms): 2,617 to 5,335 s each on 4 vCPUs (AMD EPYC, Intel Xeon).", "r²SCAN relaxation, 125 runs (158 atoms): 124 to 1,173 s each on 16 vCPUs (AMD EPYC, Intel Xeon).", "HSE06 single point, 4 runs (158 atoms): 615 to 832 s each on 16 vCPUs (Intel Xeon)."]}